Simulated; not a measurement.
{"formula": "Ag2GaBO4", "space_group": "I-4", "property": "second-order optical susceptibility", "method": {"name": "r²SCAN perturbation theory to third order, for the electrons at low frequency with the ions held", "program": "The DFT code, with our own scripts for the figures over directions", "known_error": "In our tests on CdTe, ZnGeP₂, GaAs and ZnO, whose gaps in r²SCAN are under 1.5 eV, the largest entries were 1.2, 1.2, 1.35 and 3.2 times those measured with infrared light (ZnO's by Zu et al., arXiv:2304.14532), and a smaller entry was far rougher."}, "notes": ["The response has local fields but no excitons, and keeps r²SCAN's own gap, which is about 0.9 eV on its k-mesh, though a mesh can miss the band edges.", "d is half of χ⁽²⁾, in Voigt's notation with x, y and z along a, b and c. Symmetry, and Kleinman's at low frequency, gives the entries that aren't listed, and all change sign in the inverted crystal.", "A powder's d is Kurtz and Perry's root mean square over orientations, which ignores phase matching. The largest d is a size, without its sign.", "The remaining notes are on the crystal's structure and ground state.", "r²SCAN puts Cu's and Ag's filled d levels too high, so such a compound's gap is typically 0.8 to 1.5 eV too narrow, and can close."], "values": {"powder_d_pm_per_V": 11.0, "largest_d_with_pump_and_harmonic_polarised_alike_pm_per_V": 15.0, "light_polarised_for_that_d": "at θ = 55° from z and φ = 38° from x", "d_pm_per_V": {"d14": -12.6, "d31": -3.07}, "refractive_indices_for_light_polarised": {"across c": 2.135, "along c": 2.1}, "miller_ratio_pm_per_V": 0.254}, "structure": {"cell": {"a": 4.894, "c": 7.507}, "sites": [["Ag", "2a", 0, 0, 0], ["Ag", "2c", 0, 0.5, 0.25], ["Ga", "2b", 0, 0, 0.5], ["B", "2d", 0, 0.5, 0.75], ["O", "8g", 0.1277, 0.2842, 0.6385]], "relaxed_in": "r²SCAN", "starting_structure": "a calculated one from the Alexandria database"}, "ground_state": {"method": "r²SCAN", "program": "dft", "energy_above_hull_meV_per_atom": 77, "magnetic_order": "none"}, "notes_on_the_results": {"notes": ["Miller's ratio is the powder's d over the cube of the mean linear susceptibility. The run bounds its own numerical error at 0.01 pm/V in an entry of d."]}, "run_times": {"this_property": ["r²SCAN DFPT Raman tensors and χ⁽²⁾ with their ground state (8 atoms, 5×5×5 k-mesh, 8×8×8 k-mesh for the density and further k-points of its own for the field's response): 98 s on 16 vCPUs (AMD EPYC)."]}}